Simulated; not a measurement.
{"formula": "Mg3WN4", "space_group": "Pmn2_1", "property": "point defect", "of": {"defect": "C on N's site", "site": ["N", "4b", 0.2308, 0.6772, 0.5986]}, "method": {"name": "HSE06 supercell at one k-point, with the atoms held where r²SCAN left them after a search in PBEsol, and corrected for its size", "program": "VASP 6.6.1, with our DFT code for the band gap and the permittivities, and pydefect 0.10.1 for the correction", "known_error": "Only two deep acceptors' levels were checked, which were 0.06 and 0.13 eV deeper than measured; it binds localised holes less deeply than our study in r²SCAN, by up to 2 eV in the widest gaps."}, "notes": ["Each charge's spin was chosen at a k-point that splits degenerate levels, and in PBEsol unless another came close there, so a higher one may be the true one. Only the nearest neighbours are listed, so longer bonds may be left out.", "The remaining notes are on the crystal's structure and ground state.", "The gap in r²SCAN is typically 20 to 30% too narrow, by our tests."], "caution": "Some of these results are doubtful; see the notes after them.", "structure": {"cell": {"a": 6.734, "b": 5.821, "c": 5.243}, "sites": [["Mg", "2a", 0, 0.1622, 0], ["Mg", "4b", 0.2477, 0.3312, 0.4994], ["W", "2a", 0, 0.8295, 0.4911], ["N", "2a", 0, 0.1361, 0.5978], ["N", "2a", 0, 0.8271, 0.1378], ["N", "4b", 0.2308, 0.6772, 0.5986]], "relaxed_in": "r²SCAN", "starting_structure": "a calculated one from the Open Quantum Materials Database"}, "values": {"host_band_gap_eV": 4.83, "stable_charges": [1, 0, -1], "transition_levels": [{"charges": "+1/0", "above_valence_band_eV": 0.9, "below_conduction_band_eV": 3.93}, {"charges": "0/-1", "above_valence_band_eV": 1.68, "below_conduction_band_eV": 3.14}]}, "ground_state": {"method": "r²SCAN", "program": "our DFT code", "energy_above_hull_meV_per_atom": 0, "magnetic_order": "none"}, "notes_on_the_results": {"notes": ["Charges from +1 to −1 were calculated, in a supercell of 64 atoms whose images lie 10.3 Å apart. There, at one mean-value k-point, away from Γ, VASP relaxed eleven defect structures with PBEsol, and then, with r²SCAN, the best at each charge that the defect held. A relaxation stops, often at its first step in the second functional, once it is predicted to gain under 4 meV more in the first or 8 meV in the second, and that gain is counted. One that runs out of steps may have up to 50 meV left. The size correction (after Kumagai and Oba) uses a static permittivity of 8.0 to 9.9 by axis. Of three sites it is on the one that is lowest at a charge of −1, by 0.02 and 0.20 eV in PBEsol. Its other charges were started only there, and on another site its levels may differ.", "VASP then ran HSE06 on four of the defect's structures and on the perfect cell, with the atoms held. Those are the states that were stable in r²SCAN or might become so, and the hybrid hasn't tested any other charge. The valence-band top is the perfect cell's highest level, moved by r²SCAN's step from its k-point to the true top, and the gap of 4.8 eV is HSE06's by our DFT code. These values leave out spin–orbit coupling, which narrows the ground state's gap by 0.06 eV.", "As the Fermi level rises through the gap, the defect's charge goes from +1 to 0, then −1. (+1/0) lies 0.90 eV above the valence-band top and 3.93 eV below the conduction-band bottom. (0/−1) lies 1.68 eV above the valence-band top and 3.14 eV below the conduction-band bottom.", "Counting from the valence-band top, the study from r²SCAN's energies, in the same gap, has (+1/0) unsettled at 0.92 eV; (0/−1) at 1.81 eV. That study's energy at a charge of 0 isn't plain r²SCAN's, whose self-interaction tends to spread a carrier. The trapped hole's energy is taken from its orbital, as calculated in the same structure without that carrier.", "At a charge of −1, it has 1 W at 1.89 Å and 3 Mg at 2.11 to 2.15 Å, where N had 1 W at 1.88 Å and 3 Mg at 2.10 Å. At a charge of 0, with one unpaired electron and 66% of the atoms' spin on one C and one N, it has 1 W at 1.94 Å and 3 Mg at 2.15 to 2.23 Å, where N had 1 W at 1.88 Å and 3 Mg at 2.10 Å. At a charge of +1, with two unpaired electrons and 49% of the atoms' spin on one C, it has 1 W at 2.01 Å and 3 Mg at 2.24 to 2.29 Å, where N had 1 W at 1.88 Å and 3 Mg at 2.10 Å.", "With self-interaction taken out, the study in r²SCAN traps a hole 1.81 eV from the valence-band top, at a charge of 0. Methods can differ by half an eV or more on such a carrier, even on one structure.", "HSE06 often makes so wide a gap too narrow, by a few tenths of an eV or, in the widest, by over 2 eV, so levels may lie further from one edge or both than is given, and one just inside the true gap may be missed."]}, "run_times": {"this_property": ["Our DFT code, r²SCAN single point (16 atoms, 48 k-points): 9 s on 4 vCPUs (Intel Xeon 6975P-C).", "Our DFT code, HSE06 single point with band energies (16 atoms, 36 k-points, bands at 8 k-points): 68 s on 16 vCPUs (AMD EPYC).", "Our DFT code, r²SCAN single point with band energies (16 atoms, 108 k-points, bands at 4 k-points): 16 s on 4 vCPUs (Intel Xeon 6975P-C).", "Our DFT code, r²SCAN DFPT Γ-point phonons, permittivity and Born charges with their ground state (16 atoms, 48 k-points, further k-points of its own for the field's response): 95 s on 4 vCPUs (Intel Xeon Platinum 8488C).", "pydefect, finite-size charge corrections, 19 runs: 2 to 4 s each on 4 vCPUs, summing to 50 s.", "Its runs, timed or not, include those on the perfect crystal, and the semilocal search for the defect's structures."]}}